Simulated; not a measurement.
{"property": "formation energy and charge levels of a defect in a 2D semiconductor or insulator", "host": "monolayer MoS₂ (2H) under 4% biaxial tension", "formula": "MoS2", "defect": "C on a site of S", "symbol": "C_S", "series": ["Atoms on a site of S, in monolayer MoS₂ under 4% biaxial tension, with what is put in changing", "C_S in monolayer MoS₂, with the biaxial strain changing"], "method": "Plane-wave PAW DFT in our DFT code, on a free-standing monolayer that repeats only in its plane, with no symmetry and no vibrations. r²SCAN+rVV10 made 75 rough relaxations in a cell of 48 sites at one k-point, from different sites, remade bonds, random moves and net spins, and from the lowest neutral shapes among 120 relaxations in the learned potential PET-MAD and in another. r²SCAN+rVV10 relaxed the lowest few at each charge in the main cell of 108 sites at Γ, and HSE06, which has no dispersion here, relaxed the lowest few of those, and each charge's shape at the next. r²SCAN+rVV10 also tried HSE06's lowest. rev-vdW-DF2 relaxed only r²SCAN+rVV10's lowest, or failing that HSE06's. Each of these three functionals has its own lattice, which is strained and held. Forces were brought under 0.025 eV/Å. The charges from −2 to +2 were tried. The screened hybrid is a single point on HSE06's structure. It is r²SCAN with a share of exact exchange that follows the sheet's calculated screening, from 5% at short range to 100% at long range. Spin–orbit coupling is only in the values that name it, which are single points with any moment along the normal. Each listed charge's lowest state in the main cell was tested by our DFT code's search for lower electronic states. A charged cell is corrected to a lone defect by our own form of the dielectric-slab correction (after Komsa and others, Phys. Rev. X 4, 031044), with r²SCAN+rVV10's static polarisabilities and the far atoms' potentials.", "lab_check_and_known_error": "This kind missed its lab check for levels, sites and ionisation energies, and passed it for the type of doping. The levels were measured by tunnelling in Mo and W dichalcogenides on substrates, while these sheets are free, and are themselves uncertain by 0.1 to 0.35 eV. With spin–orbit shifts added, HSE06's one-electron levels missed 21 measured depths by 0.30 eV on average (14% of the gap, against a mark of 10%), mostly by being shallower, and ordered 87% of clearly different pairs rightly. Its charge transition levels missed 12 by 0.29 eV (15%), the screened hybrid's by 0.27 (14%), and both ordered only 55% rightly. HSE06 had the measured type of doping in 24 of 26 cases, and the site, shape or spin in 10 of 14, some of them measured on thicker crystals, and two hosts' ionisation energies missed by 3% on average. Before doubtful measurements were set aside those were 25 of 29, 10 of 15 and, for three hosts, 6%. No formation energy was checked against a measurement. In r²SCAN+rVV10, and mostly in Mo and W dichalcogenides, a cell about twice as large moved formation energies and levels by 0.02 eV on average (under 1% of the mean energy or gap), though a shallow carrier's can move by 0.2. In that functional VASP repeated 49 formation energies to 0.02 eV on average (0.7% of their mean size), and 99 levels to under 0.01 eV (0.3% of the gap). In 59 cases from across this kind, a search with three times the starts found an HSE06 state that was over 0.1 eV lower (4% of a typical gap) at 10 of 195 charges, by up to 0.85 eV, though at none in a Mo or W dichalcogenide.", "definitions": "A defect counts as named while its guests stay near their sites and no other atom leaves its own by most of a bond. Other defects of the same atoms, such as swaps, weren't searched in full. Charge transition levels are thermodynamic, between the lowest shapes and spins found at each charge, and include the weakly screened energy of charging a sheet in vacuum. Of the band gaps, only the screened hybrid's and G₀W₀'s have that energy too, so a level just beyond another method's edge (a negative depth) can be inside a free sheet's gap. The screened hybrid's depths can be a few tenths of an eV too large, as its gap is mostly wider than G₀W₀'s and lacks spin–orbit coupling. A substrate or a dielectric would narrow the gap, and make donors and acceptors shallower. A carrier spreads over the cell if its mean weight on the outer half of the atoms is over 60% of that on all. A charge that is only such a carrier isn't counted, and a method that doesn't hold a charge has no value for its levels. A defect that is positive at mid-gap acts as a donor, and one that is negative as an acceptor, while a neutral one may still be a deep trap. There two charges are given where a level lies within 0.1 eV, and a neutral defect's spread carrier counts as given up. The screening length is 2π times the in-plane polarisability. One-electron levels are Kohn–Sham eigenvalues above that method's valence band, aligned by the far atoms with no charge correction. They're among the ten bands on either side of the last filled one, less those that spread over the cell. Without spin or spin–orbit coupling each holds two electrons. HSE06's solid reservoirs have r²SCAN+rVV10's cells, which are scaled to its own minimum unless they hold layers, chains or molecules. In a limit that is rich in one of the host's elements, the monolayer sets the other's, and no further compound is considered. A method in which the monolayer is unstable against its elements has no such limits. Heights count from the bent sheet, and nearest atoms are in Å from the defect's middle, with z along the normal. Moments are Hirshfeld's. A small v is a vacancy.", "notes": ["In r²SCAN+rVV10 the level to the charge +2 lies well inside the valence band, and isn't listed.", "At the charge +1, r²SCAN+rVV10 didn't hold a further hole at the defect.", "In HSE06 the level to the charge -2 lies well inside the conduction band, and isn't listed."], "host_values": {"lattice_constants_Å": {"HSE06": [3.276], "r²SCAN+rVV10": [3.299], "rev-vdW-DF2": [3.297]}, "bonds_in_HSE06_Å": {"Mo–S": [2.42]}, "band_gap_eV": {"HSE06": 1.29, "screened hybrid": 1.76, "r²SCAN+rVV10": 0.88, "rev-vdW-DF2": 0.9, "r²SCAN+rVV10 with spin–orbit coupling": 0.88}, "valence_band_from_the_vacuum_eV": {"HSE06": -6.16, "screened hybrid": -6.36, "r²SCAN+rVV10": -5.9, "rev-vdW-DF2": -5.94, "r²SCAN+rVV10 with spin–orbit coupling": -5.9}, "static_screening_length_in_r²SCAN+rVV10_Å": 46.4, "formation_energy_eV_per_formula_unit": {"HSE06": -2.77, "r²SCAN+rVV10": -2.63, "rev-vdW-DF2": -2.54}}, "formation_energy_when_neutral_eV": {"from graphite and α-S": {"HSE06": 3.86, "r²SCAN+rVV10": 3.82, "rev-vdW-DF2": 3.71}, "on the two limits": "They are lower bounds, since a guest's own compounds with the host's elements may form first, which can raise them by several eV.", "Mo-rich, with C from graphite": {"HSE06": 2.47, "r²SCAN+rVV10": 2.5, "rev-vdW-DF2": 2.44}, "S-rich, with C from graphite": {"HSE06": 3.86, "r²SCAN+rVV10": 3.82, "rev-vdW-DF2": 3.71}}, "charge_with_the_Fermi_level_at_mid_gap": {"HSE06": "0", "screened hybrid": "0", "r²SCAN+rVV10": "0", "rev-vdW-DF2": "0"}, "charges_stable_within_the_gap": {"HSE06": [0], "screened hybrid": [0, -1]}, "charge_transition_levels": [{"transition": "(0/-1)", "from_the_vacuum_eV": {"HSE06": -4.71, "screened hybrid": -4.82, "r²SCAN+rVV10": -4.8, "rev-vdW-DF2": -4.82, "r²SCAN+rVV10 with spin–orbit coupling": -4.8}, "above_the_valence_band_eV": {"HSE06": 1.44, "screened hybrid": 1.55, "r²SCAN+rVV10": 1.1, "rev-vdW-DF2": 1.12, "r²SCAN+rVV10 with spin–orbit coupling": 1.1}, "below_the_conduction_band_eV": {"HSE06": -0.16, "screened hybrid": 0.21, "r²SCAN+rVV10": -0.22, "rev-vdW-DF2": -0.22, "r²SCAN+rVV10 with spin–orbit coupling": -0.23}}], "agreement_of_the_methods": "HSE06, r²SCAN+rVV10 and rev-vdW-DF2 agree on the sign of the formation energy from the elements, and span 0.15 eV, or 4% of the largest. HSE06, screened hybrid, r²SCAN+rVV10 and rev-vdW-DF2 agree on its charge at mid-gap. From the vacuum, the 4 functionals' (0/-1) levels span 0.11 eV, or 9% of HSE06's gap.", "states": [{"charge": 0, "method": "HSE06", "net_spin_μB": 0, "structure": "One C lies 0.94 Å inwards from a site of S, with 1 S at 2.06 Å and 3 Mo at 2.06 Å.", "Bader_charges_e": ["C -0.87"], "one_electron_levels_in_the_gap_eV": {"HSE06": [], "r²SCAN+rVV10 with spin–orbit coupling": []}, "nearest_atoms": ["C 0.00 0.00 0.52", "Mo 1.70 0.98 -0.10", "Mo 0.00 -1.96 -0.10", "Mo -1.70 0.98 -0.10", "S 0.00 0.00 -1.54", "S 1.62 -2.82 1.47", "S 3.25 0.01 1.47", "S -1.64 2.81 1.47", "S 1.63 2.81 1.47", "S -3.25 0.01 1.47", "S -1.62 -2.82 1.47"]}, {"charge": -1, "method": "HSE06", "net_spin_μB": 1, "structure": "One C lies 0.58 Å inwards from a site of S, with 3 Mo at 2.05 Å.", "largest_moments_μB": ["C 0.45", "S 0.08", "Mo 0.07", "Mo 0.07", "Mo 0.07", "Mo 0.07", "Mo 0.07"], "Bader_charges_e": ["C -0.94"], "one_electron_levels_in_the_gap_eV": {"HSE06": ["0.64: up, filled, 44% on Mo, 34% on S, 22% on C"], "r²SCAN+rVV10 with spin–orbit coupling": ["0.58: filled"]}, "charge_correction_eV": 0.71, "nearest_atoms": ["C 0.00 0.00 0.88", "Mo 0.00 -1.82 -0.08", "Mo -1.57 0.91 -0.08", "Mo 1.57 0.91 -0.08", "S 0.00 0.00 -1.70", "S -1.61 2.79 1.47", "S 1.61 -2.79 1.47", "S 3.22 0.00 1.47", "S -3.22 0.00 1.47", "S 1.61 2.79 1.47", "S -1.61 -2.79 1.47"]}], "run_times": ["r²SCAN+rVV10 single point in our DFT code (48 atoms): 20 s on 4 vCPUs (AMD EPYC).", "r²SCAN+rVV10 rough relaxations of the search, up to eight in turn, in our DFT code, 19 runs (48 atoms): 42 to 815 s each on 4 vCPUs (AMD EPYC 9755).", "relaxations with a learned potential, and not DFT (48 atoms): 3 s on one shared H100.", "relaxations with the learned potential PET-MAD, and not DFT (48 atoms): 147 s on 16 vCPUs (AMD EPYC).", "r²SCAN+rVV10 single point in our DFT code, 5 runs (108 atoms): 23 to 111 s each on 16 vCPUs (AMD EPYC, AMD EPYC 9755, Intel Xeon 6975P-C).", "r²SCAN+rVV10 relaxation in our DFT code, 11 runs (108 atoms): 60 to 268 s each on 16 vCPUs (AMD EPYC 9755, Intel Xeon 6975P-C).", "HSE06 single point in our DFT code (108 atoms): 11 s on one H200.", "HSE06 relaxation in our DFT code, 7 runs (108 atoms): 13 to 22 s each on one H100.", "HSE06 search for a lower electronic state in our DFT code, 3 runs (108 atoms): 37 to 78 s each on one H100.", "r²SCAN+rVV10 search for a lower electronic state in our DFT code, 3 runs (108 atoms): 249 to 1,007 s each on 16 vCPUs (AMD EPYC 9755, Intel Xeon 6975P-C).", "screened hybrid single point in our DFT code (108 atoms): 22 s on one H200.", "screened hybrid single point with a search for a lower electronic state in our DFT code, 3 runs (108 atoms): 31 to 73 s each on one H100.", "rev-vdW-DF2 single point in our DFT code (108 atoms): 31 s on 16 vCPUs (AMD EPYC).", "rev-vdW-DF2 relaxation with a search for a lower electronic state in our DFT code, 3 runs (108 atoms): 91 to 179 s each on 16 vCPUs (Intel Xeon 6975P-C).", "r²SCAN+rVV10 spin–orbit single point in our DFT code (108 atoms): 16 s on one H200.", "r²SCAN+rVV10 spin–orbit single point with a search for a lower electronic state in our DFT code, 3 runs (108 atoms): 16 to 27 s each on one H100."]}